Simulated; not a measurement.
{"formula": "Na2CoS2", "space_group": "Ibam", "property": "refractive index and optical absorption", "method": {"name": "r²SCAN by independent particles, moved to HSE06's gap, without excitons, local fields, phonons or spin–orbit coupling", "program": "dft", "known_error": "We have no test on magnets, and in our tests on 54 other crystals with direct gaps over 1.2 eV, it missed the refractive index measured below the gap by 3% on average."}, "notes": ["HSE06 can open a false gap in a magnetic chalcogenide, pnictide or intermetallic compound of V, Cr, Fe, Co or Ni that is really a metal, or make a real gap far too wide: in one of our tests three times the measured one.", "The onsets share the error of HSE06's gap. In our tests on 44 magnetic insulators of 3d metals, HSE06 missed the measured gap, mostly an edge of absorption, by 0.7 eV on average, and was usually too wide.", "Coordinates of k are in the reciprocal axes of the conventional cell.", "The remaining notes are on the crystal's structure and ground state.", "r²SCAN can choose the wrong magnetic order, or give one to a crystal that really has none."], "caution": "Some of these results are doubtful; see the notes after them.", "values": {"refractive_index_at_long_wavelengths": 2.03, "electronic_permittivity": 4.13, "refractive_index_at_589_nm": 2.12, "refractive_index_at_589_nm_by_polarisation": {"along a": 2.07, "along b": 2.02, "along c": 2.27}, "birefringence_at_long_wavelengths": 0.193, "birefringence_at_589_nm": 0.246, "abbe_number": 14, "onset_of_direct_absorption_at_1_per_μm_eV": 3.46, "onset_above_band_gap_eV": 0.25, "onset_of_direct_absorption_at_10_per_μm_eV": 3.48, "direct_absorption_at_589_nm_per_μm": 0, "efficiency_of_an_ideal_solar_cell_0.5_μm_thick_by_direct_absorption_percent": 1.3}, "structure": {"cell": {"a": 6.284, "b": 11.207, "c": 5.743}, "sites": [["Na", "8j", 0.1557, 0.3563, 0], ["Co", "4a", 0, 0, 0.25], ["S", "8j", 0.2079, 0.1096, 0]], "relaxed_in": "r²SCAN", "starting_structure": "a calculated one from the Materials Project"}, "ground_state": {"method": "r²SCAN", "program": "dft", "energy_above_hull_meV_per_atom": 1, "magnetic_order": "antiferromagnetic"}, "notes_on_the_results": {"notes": ["Every transition is moved up by 1.92 eV, which makes the least direct gap 3.46 eV, as in HSE06. The band gap in HSE06 is 3.20 eV, and without phonons nothing is absorbed between the two.", "The transition across r²SCAN's least direct gap, at the zone-boundary point k = (0.5, 0.5, 0.5), is weak: its Kane energy 2|p|²/m is 0.02 eV, as a mean over polarisations (0.00 along a, 0.05 along b and 0.00 along c). The first transition at that point whose mean Kane energy is 1 eV or more lies 2.84 eV higher. But absorption is strong just above that gap, so the transition across the least direct gap doesn't describe the edge.", "The polarisations' onsets lie close together: their spread, from where one reaches 1 per μm to where all do, is 0.01 eV.", "Up to 10 eV, the mean ε₂, smoothed, has 5 peaks, of which the lowest in energy and the most prominent are 3.4 at 3.6 eV, 3.6 at 4.5 eV, 3.2 at 5.6 eV and 4.1 at 7.0 eV.", "The shift exceeds the gap that it corrects, so the strength of the absorption near the edge is uncertain. Where that absorption is strong, the index is uncertain too, even at long wavelengths. In a magnet one shift for all transitions is crude, and those within an ion's own shell, which colour many such crystals, are missing.", "The remaining notes are on the crystal's structure and ground state.", "Without a U, the gap in r²SCAN of a compound with moments on an open d shell can be several times too narrow."]}, "run_times": {"this_property": ["HSE06 single point with band energies (10 atoms, 32 k-points, bands at 8 k-points, spin-polarised): 48 s on 16 vCPUs (AMD EPYC).", "r²SCAN single point with independent-particle optics, 2 runs (10 atoms, 200 k-points, spin-polarised): 1.7 min (1 k-point for the optics, 27 empty bands) and 11 min (50 empty bands) on 4 vCPUs (AMD EPYC).", "Together these used 62 vCPU-minutes."]}}